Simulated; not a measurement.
{"formula": "Ni2InAl", "space_group": "P4/mmm", "property": "relaxed structure and formation energy", "method": {"name": "r²SCAN", "program": "dft", "known_error": "On alloys and other crystals with few anions or none in our tests, it missed measured formation enthalpies by 0.05 eV per atom and volumes by 1.5% on average. Its competing phases and elements may have used any of our builds. Put on one zero, their energies agreed within 0.13 meV per atom in nine of ten, but about one magnetic run in fifty ended in another state."}, "notes": ["A learned potential took the relaxation's first steps, and DFT finished it. No distortion of lower symmetry was looked for, except any that an order of spins or orbitals brings, so the crystal may be unstable against one.", "The hull is built from a list of measured and predicted phases of these elements, in the same method. Most of those were relaxed by a learned potential and then loosely by DFT, which in a few left the potential's cell as it was.", "In our tests the cohesive energies of 22 transition metals missed by 0.4 eV per atom on average, and a compound carries its elements' errors in proportion.", "The states at the Fermi level are averaged over about 0.1 eV.", "Our list of phases has no other structure of this formula, so none was compared."], "values": {"formation_energy_eV_per_atom": -0.383, "energy_above_hull_meV_per_atom": 67, "cohesive_energy_eV_per_atom": 4.21, "band_gap_eV": 0.0, "states_at_fermi_level_per_eV_per_atom": 0.43, "unenhanced_sommerfeld_coefficient_mJ_per_K2_per_mol_of_atoms": 1.02, "density_g_per_cm3": 8.01, "volume_Å3_per_atom": 13.43, "magnetic_order": "none", "dimensions_of_bonding": 3, "is_polar": false, "nearest_neighbours_Å": {"Ni–Al": 2.47, "Ni–In": 2.73}, "neighbours": {"Ni": "4 Al at 2.47 Å, 5 Ni (1 at 2.70 and 4 at 2.93 Å) and 4 In at 2.73 Å", "In": "8 Ni at 2.73 Å and 4 In at 2.93 Å", "Al": "8 Ni at 2.47 Å [cube]"}, "shortest_distances_of_other_pairs_Å": {"Al–Al": 2.93, "In–Al": 3.12}, "lowest_mixture_of_other_formulas": [{"formula": "NiAl", "space_group": "Pm-3m", "share_of_atoms": 0.5, "formation_energy_eV_per_atom": -0.676, "structure_is_from": "the Materials Project"}, {"formula": "NiIn", "space_group": "P6/mmm", "share_of_atoms": 0.5, "formation_energy_eV_per_atom": -0.222, "structure_is_from": "the Materials Project"}], "energy_above_that_mixture_meV_per_atom": 67}, "structure": {"cell": {"a": 2.932, "c": 6.247}, "sites": [["Ni", "2g", 0, 0, 0.284], ["In", "1c", 0.5, 0.5, 0], ["Al", "1d", 0.5, 0.5, 0.5]], "relaxed_in": "r²SCAN", "before_relaxation": {"source": "a calculated one from the Alexandria database", "space_group": "P4/mmm", "cell": {"a": 2.971, "c": 6.3}, "sites": [["Ni", "2g", 0, 0, 0.2851], ["In", "1c", 0.5, 0.5, 0], ["Al", "1d", 0.5, 0.5, 0.5]]}}, "notes_on_the_results": {"notes": ["The formation energy is relative to ferromagnetic fcc Ni, tetragonal In and fcc Al.", "No lower state came from starting with parallel spins."]}, "run_times": {"relaxation_and_ground_state": ["The learned potential PET-OMat, first guess at the structure, which DFT may not use (4 atoms): 9 s on 4 vCPUs (AMD EPYC).", "r²SCAN single point, 4 runs (4 atoms): from 5 s (576 k-points, light settings) to 7 s (576 k-points, spin-polarised, light settings) on 4 vCPUs (AMD EPYC), summing to 26 s.", "r²SCAN relaxation (4 atoms, 648 k-points, 5 steps): 10 s on 4 vCPUs (AMD EPYC).", "r²SCAN relaxation (4 atoms, 4,046 k-points, 6 steps): 12 s on 16 vCPUs (AMD EPYC).", "r²SCAN single point with band energies (4 atoms, 784 k-points, bands at 337 k-points): 9 s on 4 vCPUs (AMD EPYC).", "Together these used 6.8 vCPU-minutes."]}}